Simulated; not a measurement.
{"formula": "BaMg2FeH8", "space_group": "P-3m1", "property": "surface energy and band edges", "of": {"face": "(0 0 0 1)", "terminations": ["H, with Ba at 0.78 Å beneath it as cut", "3 H, with Mg at 0.17 Å beneath it as cut"]}, "method": {"name": "r²SCAN on a slab, with HSE06 for the band edges that are marked so", "program": "dft", "known_error": "In our tests on ten faces, ionisation energies were on average 0.4 eV off in HSE06 and 0.8 in r²SCAN, and up to 1.1 and 1.7 too low (MgO), and seven faces' affinities 0.3 and 0.4 eV off on average, and up to 0.9 and 1.2; the surface energy is untested."}, "notes": ["The cut breaks 16.9 Ba–H (2.82 Å) and 5.6 Mg–H (1.91 Å) bonds per nm², for the two new faces together.", "The slab's two sides differ, so its energy and stress are their means, and any pair of numbers is in the order of the terminations.", "The slab is bare and stoichiometric. A learned potential (PET-OMat) chose its cut and starting positions, from which r²SCAN relaxed it, with its middle held. A reconstruction may have been missed.", "The remaining notes are on the crystal's structure and ground state.", "The gap in r²SCAN is typically 20 to 30% too narrow, by our tests."], "caution": "Some of these results are doubtful; see the notes after them.", "structure": {"cell": {"a": 4.533, "c": 6.911}, "sites": [["Ba", "1a", 0, 0, 0], ["Mg", "2d", "1/3", "2/3", 0.389], ["Fe", "1b", 0, 0, 0.5], ["H", "2d", "1/3", "2/3", 0.1125], ["H", "6i", 0.1598, 0.8402, 0.6353]], "relaxed_in": "r²SCAN", "starting_structure": "a calculated one from the Materials Project", "slab": {"atoms": 36, "thickness_A": 20.7, "surface_cell": {"a": 4.53, "b": 4.53, "gamma": 120.0}}}, "values": {"mean_surface_energy_J_per_m2": 0.58, "ionisation_energy_eV": [4.07, 4.43], "electron_affinity_eV": [2.14, 2.51], "ionisation_energy_hse06_eV": [5.16, 5.57], "electron_affinity_hse06_eV": [1.64, 2.05], "mean_tensile_surface_stress_averaged_over_directions_N_per_m": 0.8, "outer_atoms_move_out_from_slab_middle_A": [{"H": -0.03}, {"H": 0.03}]}, "ground_state": {"method": "r²SCAN", "program": "dft", "energy_above_hull_meV_per_atom": 0, "magnetic_order": "none"}, "notes_on_the_results": {"notes": ["The band edges in HSE06 rest on its gap for the crystal, of 3.52 eV. If this gap lies between the filled and the empty d levels of Fe, HSE06 may overstate it, since in pyrite it sets such levels over 1 eV farther apart than GW does (Zhang and Jiang, 2021, Front. Chem. 9, 747972)."]}, "run_times": {"this_property": ["The learned potential PET-OMat, first guess at the structure, which DFT may not use (12 atoms): 9 s on 4 vCPUs (AMD EPYC).", "The learned potential PET-OMat, screening and relaxations of candidate slabs, 3 runs (at most 128 atoms): from 90 s (1 face) to 6.5 min (12 faces) on 16 vCPUs (Intel Xeon), summing to 10 min.", "r²SCAN relaxation in a fixed cell, 5 runs (cell with vacuum): from 10 s (36 atoms, 16 k-points, 3 steps) to 34 s (144 atoms, 4 k-points, 4 steps) on 16 vCPUs (AMD EPYC), summing to 99 s.", "r²SCAN relaxation in a fixed cell (24 atoms, 16 k-points, cell with vacuum, 5 steps): 21 s on 4 vCPUs (Intel Xeon).", "r²SCAN single point, 9 runs: from 7 s (12 atoms, 100 k-points) to 23 s (36 atoms, 25 k-points, cell with vacuum) on 4 vCPUs (Intel Xeon), summing to 2.4 min.", "r²SCAN single point, 4 runs (cell with vacuum): from 14 s (60 atoms, 15 k-points) to 33 s (144 atoms, 9 k-points) on 16 vCPUs, summing to 86 s.", "r²SCAN single point with band energies, 3 runs (cell with vacuum): from 11 s (36 atoms, 25 k-points, bands at 12 k-points) to 72 s (144 atoms, 9 k-points, bands at 17 k-points) on 16 vCPUs (AMD EPYC), summing to 1.7 min.", "r²SCAN single point with band energies, 2 runs (12 atoms, bands at 1 k-point): 6 s (100 k-points) and 6 s (75 k-points) on 4 vCPUs (Intel Xeon).", "HSE06 single point with band energies (12 atoms, 100 k-points, bands at 2 k-points): 15 s on 16 vCPUs (AMD EPYC).", "HSE06 single point, 3 runs (cell with vacuum): from 16 s (36 atoms, 6 k-points) to 83 s (96 atoms, 4 k-points) on 16 vCPUs, summing to 1.9 min.", "Together these used 4.8 vCPU-hours.", "These runs were for 3 cuts of its faces together."]}}